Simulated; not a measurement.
{"formula": "K6HgBr8", "space_group": "R-3", "property": "orbital make-up of the electronic states", "method": {"name": "r²SCAN+rVV10, with Löwdin's projections of the states", "program": "our DFT code", "known_error": "In our tests on 61 crystals, our DFT code and VASP agreed within 0.05 eV on a centre and 1 point on a share nine times in ten, but another choice of orbitals often changes a share by 10 to 60% of itself, and typically moves a centre by 0.1 eV, or by 0.3 for an early metal's d and 0.7 for a metal's p."}, "notes": ["Our DFT code projects the states on free atoms' orbitals, made orthogonal by Löwdin's method, and our own script averages over energy, so counts and shares are approximate.", "A shell's centre is the mean energy of the middle 80% of its filled states, over all its element's atoms, and its marks are the means around their 10% and 90% points. Its count includes its share of the bonds, so a formally empty shell has one too.", "Energies are from the valence-band top, and states are counted down to −17 eV. A shell may have gaps between its marks, so its centre is a mean and needn't be a level. Weight in a distant band can pull a mark far out, and the centre too.", "The shares of the highest filled and the lowest empty state are means over any states that are degenerate with them. Those within 0.3 eV can differ, since a flatter band nearby can outweigh that state.", "These states are calculated without spin–orbit coupling, which would split Br 4p and Hg 5d.", "The remaining notes are on the crystal's structure and ground state.", "The gap of a halide in r²SCAN+rVV10 is typically 25 to 35% too narrow, by our tests."], "caution": "Some of these results are doubtful; see the notes after them.", "structure": {"cell": {"a": 9.537, "c": 19.033}, "sites": [["K", "18f", 0.0166, 0.4003, 0.9218], ["Hg", "3a", 0, 0, 0], ["Br", "6c", 0, 0, 0.3418], ["Br", "18f", 0.0094, 0.2485, 0.0862]], "relaxed_in": "r²SCAN+rVV10", "starting_structure": "a calculated one from the Alexandria database"}, "values": {"filled_shells": {"K 3p": {"electrons_per_atom": 6.0, "centre_eV": -11.86, "lower_mark_eV": -12.1, "upper_mark_eV": -11.7}, "Hg 5d": {"electrons_per_atom": 10.0, "centre_eV": -5.26, "lower_mark_eV": -5.4, "upper_mark_eV": -4.4}, "Br 4p": {"electrons_per_atom": 5.7, "centre_eV": -0.84, "lower_mark_eV": -2.1, "upper_mark_eV": -0.1}}, "shares_within_0.3_eV_of_the_valence_band_top_percent": {"Br 4p": 96, "Hg 5d": 2, "the rest": 1}, "shares_within_0.3_eV_of_the_conduction_band_bottom_percent": {"Br 4p": 38, "the rest": 62}, "shares_of_the_highest_filled_state_percent": {"Br 4p": 97, "Hg 5d": 2, "the rest": 1}, "shares_of_the_lowest_empty_state_percent": {"Br 4p": 32, "the rest": 68}}, "ground_state": {"method": "r²SCAN+rVV10", "program": "our DFT code", "energy_above_hull_meV_per_atom": 40, "magnetic_order": "none"}, "notes_on_the_results": {"notes": ["The highest energy at which K 3p holds most of the states is −11.58 eV, and the next band begins 6.15 eV above that.", "The rest of the states lies in shells that aren't named, such as most elements' outer s, or in no orbital, as between the atoms. At the conduction-band bottom it is so large that the named shells are a poor description. Most metals' empty p shells aren't projected on, so their neighbours' counts and shares take in part of that weight."]}, "run_times": {"this_property": ["Our DFT code, r²SCAN+rVV10 single point with density of states (15 atoms, 4×4×4 k-mesh, 8×8×8 k-mesh for the density of states): 15 s on 16 vCPUs (AMD EPYC)."]}}